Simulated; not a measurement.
{"formula": "ZnCoTeO6", "space_group": "P-31c", "property": "orbital make-up of the electronic states", "method": {"name": "r²SCAN+U (U = 2.3 eV on Co), with Löwdin's projections of the states", "program": "our DFT code", "known_error": "In our tests on eleven compounds of Cr to Ni, VASP's U, which acts on other orbitals than our DFT code's, gave the d states 1 to 9 points more of the valence edge, in one made the lowest empty state another band's, and moved the d states' centre up by up to 0.4 eV and the anion's p down by up to 0.6 in the five where those were compared, while another choice of orbitals often changes a share by 10 to 60% of itself."}, "notes": ["Our DFT code projects the states on free atoms' orbitals, made orthogonal by Löwdin's method, and our own script averages over energy, so counts and shares are approximate.", "A shell's centre is the mean energy of the middle 80% of its filled states, over all its element's atoms, and its marks are the means around their 10% and 90% points. Its count includes its share of the bonds, so a formally empty shell has one too.", "What a shell has below the lowest energy that is counted, as in the 2s bands of N, O and F, is left out, so its count can be short.", "In our tests against measurement (in arXiv:1505.05245 and arXiv:2007.11150), r²SCAN put the d states of Zn and Cd 1.6 to 3.2 eV too high.", "Energies are from the valence-band top, and states are counted down to −12 eV, or −17 for Zn 3d and Te 5s. A shell may have gaps between its marks, so its centre is a mean and needn't be a level. Weight in a distant band can pull a mark far out, and the centre too.", "The U lowers the filled states of the shell that it acts on and raises the empty ones, so these figures depend on its size.", "The shares of the highest filled and the lowest empty state are means over any states that are degenerate with them. Those within 0.3 eV can differ, since a flatter band nearby can outweigh that state.", "The rest of the states lies in shells that aren't named, such as most elements' outer s, or in no orbital, as between the atoms. Most metals' empty p shells aren't projected on, so their neighbours' counts and shares take in part of that weight.", "These states are calculated without spin–orbit coupling, which would split Te 5p.", "The remaining notes are on the crystal's structure and ground state.", "In our tests on oxides, the gap in r²SCAN with a U missed measured ones by 0.5 eV on average, and was about as often too wide as too narrow.", "r²SCAN+U can choose the wrong magnetic order, or give one to a crystal that really has none."], "caution": "The crystal's structure or ground state is in some doubt; see the notes after the results.", "structure": {"cell": {"a": 4.941, "c": 8.939}, "sites": [["Zn", "2b", 0, 0, 0], ["Co", "2c", "1/3", "2/3", 0.25], ["Te", "2d", "2/3", "1/3", 0.25], ["O", "12i", 0.0088, 0.3588, 0.135]], "relaxed_in": "r²SCAN+U (U = 2.3 eV on Co)", "starting_structure": "a calculated one from the Alexandria database"}, "values": {"filled_shells": {"Zn 3d": {"electrons_per_atom": 9.9, "centre_eV": -4.15, "lower_mark_eV": -5.2, "upper_mark_eV": -2.3}, "Co 3d": {"electrons_per_atom": 6.9, "centre_eV": -3.58, "lower_mark_eV": -6.0, "upper_mark_eV": -0.9}, "Te 5s": {"electrons_per_atom": 0.7, "centre_eV": -9.54, "lower_mark_eV": -9.8, "upper_mark_eV": -6.5}, "Te 5p": {"electrons_per_atom": 1.2, "centre_eV": -5.51, "lower_mark_eV": -6.6, "upper_mark_eV": -2.5}, "O 2p": {"electrons_per_atom": 5.0, "centre_eV": -2.85, "lower_mark_eV": -6.1, "upper_mark_eV": -0.5}}, "shares_within_0.3_eV_of_the_valence_band_top_percent": {"O 2p": 83, "Co 3d": 13, "Zn 3d": 2, "the rest": 1}, "shares_within_0.3_eV_of_the_conduction_band_bottom_percent": {"Co 3d": 77, "O 2p": 20, "Te 5s": 1, "the rest": 1}, "shares_of_the_highest_filled_state_percent": {"O 2p": 80, "Co 3d": 15, "Zn 3d": 2, "Te 5p": 1, "the rest": 1}, "shares_of_the_lowest_empty_state_percent": {"Co 3d": 80, "O 2p": 17, "Te 5s": 2, "the rest": 2}}, "ground_state": {"method": "r²SCAN+U", "program": "our DFT code", "energy_above_hull_meV_per_atom": 60, "magnetic_order": "antiferromagnetic"}, "notes_on_the_results": {"notes": ["The remaining notes are on the crystal's structure and ground state.", "The electrons with a U may settle in several states, and this is the lowest that a search found in this cell."]}, "run_times": {"this_property": ["Our DFT code, r²SCAN+U single point with density of states (36 atoms, 45 k-points, 539-point k-mesh for the density of states, spin-polarised): 3.9 min on 16 vCPUs (AMD EPYC)."]}}